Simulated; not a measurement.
{"material": "amorphous Ga₀.₉Al₀.₁O₀.₉₁N₀.₃₉ on Si", "family": "amorphous insulators on silicon, germanium and other cubic channels", "design": {"channel": "Si", "host": "Ga", "guest": "Al", "share": 0.1, "nitrogen": 0.3}, "what": "one periodic stack of amorphous Ga₀.₉Al₀.₁O₀.₉₁N₀.₃₉ and Si(001), with two interfaces", "formula": "Al6Ga57N29O67Si88", "method": "A stack is periodic, with two abrupt interfaces on Si(001), and has no native oxide, interlayer, hydrogen or fixed charge. The insulator has just enough extra anions to take the electrons of the faces' cut bonds. The insulator was melted and quenched between the faces by the learned potential PET-MAD, with every mass set to 25 u, under restraints that keep the channel whole, its back bonds free of anions, the anions apart and the film unpolarised. Then r²SCAN relaxed it for up to about eight steps at one k-point, with the channel's inner planes held, and lined up the two sides by the potentials at their atoms. The insulator's edges are medians over 6 cells of the glass alone, which PET-MAD quenched and r²SCAN relaxed. They are from PBE0 with 1/ε∞ of exact exchange, in one snapshot of PET-MAD's zero-point and 300 K vibrations. The channel's edges are HSE06's at r²SCAN's lattice, with the valence edge raised as spin–orbit coupling raises r²SCAN's. The code is our DFT code, but for the channel's lattice and spin–orbit shift and the glass's ε∞, which are VASP's.", "check_against_measurements": {"summary": "This method failed its check, against internal photoemission from one group on 12 channels and photoemission from seven groups on silicon. Between channels, a change in the insulator's conduction edge over the channel's valence edge was 0.68 eV off (root mean square), where 0.5 was allowed and predicting no change gives 0.70. A change of insulator was 0.69 eV off for electrons, against 0.64, and 0.87 for holes, against 0.92. Without silica, both were about twice as far off as predicting no change. Against internal photoemission, the conduction edges of insulators other than silica lay 0.5 eV too low on silicon, on average, and 0.5 eV too high on germanium. Barriers for holes were 0.7 eV too high on average, and Al₂O₃'s and HfO₂'s on silicon 0.9 to 2.3 eV too high. Nine of the alloy channels weren't compared, SiGe among them. The channel's gap, which the barrier for electrons subtracts, is unchecked, as are the density, the permittivity and the bonds.", "properties": {}}, "caveats": ["The potential feels no long-range field, and it sets where the ions near the interface end up, and so the interface's dipole. Melting eight pairs again in r²SCAN moved their mean barriers by up to 0.7 eV, and the standard errors leave that out.", "A stack has a gap if r²SCAN gives it over 0.3 eV at its one k-point. The others are averaged in, and the mean is unsound if they are the majority.", "By our own rule, a cell is partly crystallised if its cations' strongest Bragg peak is over half a perfect crystal's. Glassy ones have 0.15 to 0.4 of it, and some lie between.", "The hybrid's gaps of these glasses can miss those of real films by about 2 eV either way. Silica's is 9.9 eV against a measured 8.9 (Afanas'ev and Stesmans, 2000)."], "this_stack": {"electron_barrier_ev": null, "hole_barrier_ev": null, "r2scan_gap_at_one_k_point_ev": 0.036}, "mean_of_all_stacks": {"electron_barrier_ev": null, "hole_barrier_ev": null, "percent_with_a_gap": 0.0}, "partly_crystallised": false, "strongest_bragg_peak_of_the_cations": 0.166, "mean_atom_of_the_channel_faces": {"bonds_to_insulator_anions": 2.062, "bonds_to_insulator_cations": 0.0, "bonds_along_the_face": 0.0, "share_with_under_four_bonds": 0.0}, "largest_force_left_ev_angstrom": 0.025, "quench_ps": 14.4, "structure_from_learned_potential": {"lattice_angstrom": [[10.88, 0.0, 0.0], [0.0, 10.88, 0.0], [0.0, 0.0, 32.634]], "sites_fractional": [["Si", 0.0112, 0.0114, 0.424], ["Si", 0.3074, 0.3086, 0.4245], ["Si", 0.0446, 0.5447, 0.4214], ["Si", 0.2441, 0.7553, 0.4079], ["Si", 0.4527, 0.9572, 0.4196], ["Si", 0.7438, 0.2297, 0.4265], ["Si", 0.5068, 0.5184, 0.4114], ["Si", 0.6944, 0.7307, 0.4212], ["Si", 0.1374, 0.3835, 0.3809], ["Si", 0.3797, 0.1359, 0.3813], ["Si", 0.111, 0.8823, 0.3733], ["Si", 0.3773, 0.6317, 0.3683], ["Si", 0.6299, 0.3675, 0.3786], ["Si", 0.8766, 0.126, 0.3796], ["Si", 0.6083, 0.8719, 0.3747], ["Si", 0.8702, 0.6313, 0.3827], ["Si", 0.0047, 0.2534, 0.3376], ["Si", 0.2505, 0.0082, 0.3361], ["Si", 0.9907, 0.7486, 0.3345], ["Si", 0.2494, 0.4986, 0.3326], ["Si", 0.5032, 0.2489, 0.3349], ["Si", 0.7486, 0.0008, 0.3366], ["Si", 0.5009, 0.7535, 0.3292], ["Si", 0.7545, 0.4989, 0.337], ["Si", 0.125, 0.125, 0.2917], ["Si", 0.375, 0.375, 0.2917], ["Si", 0.125, 0.625, 0.2917], ["Si", 0.375, 0.875, 0.2917], ["Si", 0.625, 0.125, 0.2917], ["Si", 0.875, 0.375, 0.2917], ["Si", 0.625, 0.625, 0.2917], ["Si", 0.875, 0.875, 0.2917], ["Si", 0.0, 0.0, 0.25], ["Si", 0.25, 0.25, 0.25], ["Si", 0.0, 0.5, 0.25], ["Si", 0.25, 0.75, 0.25], ["Si", 0.5, 0.0, 0.25], ["Si", 0.75, 0.25, 0.25], ["Si", 0.5, 0.5, 0.25], ["Si", 0.75, 0.75, 0.25], ["Si", 0.125, 0.375, 0.2084], ["Si", 0.375, 0.125, 0.2084], ["Si", 0.125, 0.875, 0.2084], ["Si", 0.375, 0.625, 0.2084], ["Si", 0.625, 0.375, 0.2084], ["Si", 0.875, 0.125, 0.2084], ["Si", 0.625, 0.875, 0.2084], ["Si", 0.875, 0.625, 0.2084], ["Si", 0.0, 0.25, 0.1667], ["Si", 0.25, 0.0, 0.1667], ["Si", 0.0, 0.75, 0.1667], ["Si", 0.25, 0.5, 0.1667], ["Si", 0.5, 0.25, 0.1667], ["Si", 0.75, 0.0, 0.1667], ["Si", 0.5, 0.75, 0.1667], ["Si", 0.75, 0.5, 0.1667], ["Si", 0.125, 0.125, 0.125], ["Si", 0.375, 0.375, 0.125], ["Si", 0.125, 0.625, 0.125], ["Si", 0.375, 0.875, 0.125], ["Si", 0.625, 0.125, 0.125], ["Si", 0.875, 0.375, 0.125], ["Si", 0.625, 0.625, 0.125], ["Si", 0.875, 0.875, 0.125], ["Si", 0.0042, 0.996, 0.0835], ["Si", 0.2512, 0.2486, 0.0818], ["Si", 0.9989, 0.5008, 0.0816], ["Si", 0.254, 0.7452, 0.0859], ["Si", 0.5056, 0.9958, 0.0823], ["Si", 0.7569, 0.2459, 0.0833], ["Si", 0.4992, 0.5006, 0.0837], ["Si", 0.7525, 0.7463, 0.0808], ["Si", 0.1322, 0.3804, 0.0401], ["Si", 0.3749, 0.1188, 0.0412], ["Si", 0.1221, 0.8563, 0.0459], ["Si", 0.3595, 0.6104, 0.0445], ["Si", 0.622, 0.3715, 0.0451], ["Si", 0.8972, 0.13, 0.0404], ["Si", 0.6308, 0.8693, 0.0376], ["Si", 0.8748, 0.6229, 0.0367], ["Si", 0.9896, 0.2838, 0.9955], ["Si", 0.2611, 0.9647, 0.0072], ["Si", 0.0332, 0.7208, 0.9959], ["Si", 0.242, 0.5096, 0.9947], ["Si", 0.5296, 0.2229, 0.0027], ["Si", 0.7497, 0.0257, 0.002], ["Si", 0.4969, 0.8182, 0.9811], ["Si", 0.753, 0.4735, 0.0006], ["N", 0.9273, 0.0227, 0.656], ["O", 0.1685, 0.7724, 0.7468], ["O", 0.7285, 0.9694, 0.6038], ["Ga", 0.2317, 0.3725, 0.6351], ["O", 0.168, 0.4912, 0.6668], ["Ga", 0.8331, 0.9156, 0.6892], ["O", 0.5151, 0.5588, 0.7952], ["O", 0.2927, 0.2531, 0.4705], ["O", 0.3546, 0.8518, 0.9947], ["Ga", 0.1521, 0.6087, 0.9155], ["Ga", 0.7198, 0.8498, 0.5596], ["O", 0.6604, 0.9464, 0.6911], ["N", 0.34, 0.4379, 0.9618], ["Ga", 0.4174, 0.2178, 0.6298], ["O", 0.0079, 0.4888, 0.4662], ["Ga", 0.2196, 0.7382, 0.626], ["O", 0.3163, 0.6481, 0.9092], ["N", 0.3055, 0.6626, 0.5819], ["O", 0.1539, 0.6499, 0.432], ["Ga", 0.1085, 0.622, 0.825], ["O", 0.7906, 0.3192, 0.4631], ["O", 0.8677, 0.3756, 0.9926], ["O", 0.2236, 0.9156, 0.62], ["Ga", 0.5544, 0.4461, 0.6382], ["O", 0.6215, 0.3785, 0.7384], ["O", 0.8524, 0.3838, 0.6982], ["N", 0.8588, 0.3817, 0.7974], ["O", 0.9812, 0.8158, 0.9621], ["Ga", 0.3691, 0.4983, 0.567], ["Ga", 0.8954, 0.6822, 0.631], ["Ga", 0.0616, 0.9042, 0.7572], ["O", 0.6805, 0.4719, 0.6041], ["O", 0.1116, 0.12, 0.4317], ["Ga", 0.1945, 0.6788, 0.5346], ["N", 0.2738, 0.9253, 0.8825], ["Ga", 0.3697, 0.7736, 0.8755], ["Ga", 0.3785, 0.0659, 0.866], ["N", 0.7956, 0.302, 0.8941], ["N", 0.5507, 0.0713, 0.8726], ["O", 0.9711, 0.6633, 0.7933], ["O", 0.7473, 0.8678, 0.8378], ["N", 0.0812, 0.9783, 0.8107], ["Ga", 0.3428, 0.9961, 0.5894], ["N", 0.0042, 0.0259, 0.573], ["O", 0.9066, 0.8638, 0.7395], ["Ga", 0.3478, 0.8843, 0.4918], ["Ga", 0.4626, 0.7221, 0.6738], ["O", 0.1036, 0.4501, 0.8947], ["N", 0.0572, 0.7041, 0.8757], ["N", 0.5897, 0.6218, 0.4424], ["N", 0.2659, 0.721, 0.8268], ["Ga", 0.2754, 0.8706, 0.7137], ["Ga", 0.8844, 0.9034, 0.9262], ["O", 0.7384, 0.9719, 0.524], ["Ga", 0.2055, 0.0911, 0.7843], ["Al", 0.7753, 0.2761, 0.8361], ["O", 0.8314, 0.7411, 0.679], ["Ga", 0.6108, 0.6195, 0.5006], ["Ga", 0.2621, 0.3883, 0.7748], ["Ga", 0.5001, 0.4995, 0.7376], ["O", 0.3577, 0.0876, 0.8089], ["N", 0.0428, 0.7489, 0.5309], ["N", 0.3211, 0.5313, 0.746], ["Ga", 0.3858, 0.3037, 0.9263], ["O", 0.7793, 0.5913, 0.5019], ["N", 0.1316, 0.6108, 0.9743], ["O", 0.9693, 0.9601, 0.4688], ["O", 0.0256, 0.5804, 0.7162], ["Ga", 0.3628, 0.6428, 0.7903], ["O", 0.041, 0.2277, 0.8464], ["Ga", 0.8935, 0.6391, 0.8969], ["Al", 0.7815, 0.4181, 0.7442], ["O", 0.8446, 0.2354, 0.6157], ["Ga", 0.9026, 0.6877, 0.733], ["Ga", 0.0007, 0.4492, 0.6787], ["N", 0.3917, 0.4416, 0.438], ["O", 0.5276, 0.5622, 0.6843], ["O", 0.7651, 0.6092, 0.8539], ["Ga", 0.5962, 0.0637, 0.9275], ["Ga", 0.1765, 0.1409, 0.482], ["Ga", 0.6432, 0.3551, 0.9197], ["Ga", 0.1467, 0.8527, 0.8483], ["O", 0.4761, 0.5205, 0.5223], ["O", 0.9276, 0.5154, 0.631], ["O", 0.2867, 0.1515, 0.5846], ["Ga", 0.8611, 0.4415, 0.4901], ["N", 0.924, 0.4556, 0.5465], ["Ga", 0.8845, 0.2059, 0.6745], ["Ga", 0.9093, 0.641, 0.5382], ["O", 0.819, 0.1173, 0.8322], ["N", 0.0103, 0.2686, 0.9425], ["N", 0.536, 0.2293, 0.9492], ["Ga", 0.3469, 0.5355, 0.4826], ["Ga", 0.1322, 0.2846, 0.8947], ["O", 0.4904, 0.1468, 0.7311], ["Ga", 0.0375, 0.9212, 0.5193], ["Ga", 0.5118, 0.4221, 0.8346], ["Al", 0.9739, 0.0728, 0.8435], ["O", 0.5293, 0.7374, 0.8714], ["O", 0.0481, 0.7646, 0.6303], ["O", 0.5061, 0.6759, 0.968], ["O", 0.2869, 0.2398, 0.6684], ["Al", 0.6747, 0.9716, 0.4754], ["O", 0.6846, 0.4817, 0.9564], ["O", 0.7884, 0.7689, 0.9117], ["N", 0.1547, 0.2527, 0.7631], ["N", 0.3963, 0.3956, 0.6114], ["O", 0.5311, 0.9215, 0.9482], ["O", 0.6193, 0.2902, 0.8203], ["O", 0.2035, 0.9875, 0.5083], ["Al", 0.8574, 0.0726, 0.6031], ["O", 0.3197, 0.7043, 0.4969], ["O", 0.6863, 0.1075, 0.4467], ["N", 0.9915, 0.0246, 0.8984], ["O", 0.4697, 0.0556, 0.6248], ["O", 0.5951, 0.7399, 0.5413], ["O", 0.2252, 0.4923, 0.5273], ["N", 0.499, 0.4271, 0.8929], ["Ga", 0.4579, 0.7564, 0.5752], ["N", 0.2748, 0.1861, 0.9002], ["Ga", 0.6186, 0.2323, 0.7062], ["Ga", 0.924, 0.4249, 0.918], ["O", 0.5997, 0.0365, 0.7856], ["Ga", 0.594, 0.943, 0.6376], ["N", 0.3299, 0.8643, 0.4337], ["O", 0.0894, 0.2317, 0.5214], ["O", 0.4015, 0.3312, 0.8009], ["Ga", 0.5537, 0.9812, 0.7347], ["O", 0.0436, 0.2678, 0.6785], ["Ga", 0.1674, 0.183, 0.7057], ["Ga", 0.6703, 0.0104, 0.8359], ["N", 0.1853, 0.0173, 0.7281], ["N", 0.774, 0.0362, 0.948], ["O", 0.4474, 0.8504, 0.7243], ["O", 0.1816, 0.0292, 0.9717], ["O", 0.8254, 0.7269, 0.5808], ["O", 0.6384, 0.1224, 0.0107], ["N", 0.2883, 0.7276, 0.6781], ["Ga", 0.0858, 0.3939, 0.5406], ["Ga", 0.1967, 0.613, 0.7109], ["O", 0.4021, 0.8999, 0.5483], ["O", 0.7763, 0.5818, 0.753], ["O", 0.1185, 0.3284, 0.5944], ["Al", 0.6862, 0.7524, 0.8671], ["Ga", 0.4978, 0.1831, 0.7903], ["Ga", 0.4436, 0.5571, 0.9327], ["Ga", 0.8814, 0.1611, 0.9215], ["Ga", 0.8337, 0.4071, 0.597], ["Ga", 0.0506, 0.9376, 0.6231], ["O", 0.5596, 0.2828, 0.6571], ["O", 0.7256, 0.8262, 0.4577], ["O", 0.5047, 0.9647, 0.4689], ["O", 0.7668, 0.1604, 0.7115], ["Ga", 0.0278, 0.3303, 0.7987], ["N", 0.5254, 0.7915, 0.6268], ["Ga", 0.1203, 0.1629, 0.573], ["Ga", 0.1716, 0.0302, 0.917], ["Ga", 0.8398, 0.5631, 0.8068], ["O", 0.1404, 0.46, 0.8094]]}, "structure_after_r2scan": {"lattice_angstrom": [[10.88, 0.0, 0.0], [0.0, 10.88, 0.0], [0.0, 0.0, 32.634]], "sites_fractional": [["Si", 0.0104, 0.0113, 0.422], ["Si", 0.3048, 0.308, 0.4234], ["Si", 0.0428, 0.5445, 0.4199], ["Si", 0.2436, 0.7545, 0.4065], ["Si", 0.4524, 0.958, 0.4186], ["Si", 0.7423, 0.2305, 0.4245], ["Si", 0.505, 0.5178, 0.41], ["Si", 0.6947, 0.7305, 0.42], ["Si", 0.1358, 0.3832, 0.3805], ["Si", 0.3791, 0.136, 0.381], ["Si", 0.1105, 0.8821, 0.3724], ["Si", 0.3768, 0.6317, 0.3674], ["Si", 0.628, 0.3664, 0.3779], ["Si", 0.8757, 0.1267, 0.3786], ["Si", 0.6083, 0.8728, 0.3742], ["Si", 0.869, 0.632, 0.3825], ["Si", 0.0048, 0.2532, 0.3369], ["Si", 0.2507, 0.0078, 0.3357], ["Si", 0.9906, 0.7478, 0.3341], ["Si", 0.2489, 0.4979, 0.3323], ["Si", 0.5021, 0.2482, 0.3344], ["Si", 0.7485, 0.0008, 0.3359], ["Si", 0.5009, 0.7536, 0.3289], ["Si", 0.754, 0.4984, 0.3368], ["Si", 0.125, 0.125, 0.2917], ["Si", 0.375, 0.375, 0.2917], ["Si", 0.125, 0.625, 0.2917], ["Si", 0.375, 0.875, 0.2917], ["Si", 0.625, 0.125, 0.2917], ["Si", 0.875, 0.375, 0.2917], ["Si", 0.625, 0.625, 0.2917], ["Si", 0.875, 0.875, 0.2917], ["Si", 0.0, 0.0, 0.25], ["Si", 0.25, 0.25, 0.25], ["Si", 0.0, 0.5, 0.25], ["Si", 0.25, 0.75, 0.25], ["Si", 0.5, 0.0, 0.25], ["Si", 0.75, 0.25, 0.25], ["Si", 0.5, 0.5, 0.25], ["Si", 0.75, 0.75, 0.25], ["Si", 0.125, 0.375, 0.2084], ["Si", 0.375, 0.125, 0.2084], ["Si", 0.125, 0.875, 0.2084], ["Si", 0.375, 0.625, 0.2084], ["Si", 0.625, 0.375, 0.2084], ["Si", 0.875, 0.125, 0.2084], ["Si", 0.625, 0.875, 0.2084], ["Si", 0.875, 0.625, 0.2084], ["Si", 0.0, 0.25, 0.1667], ["Si", 0.25, 0.0, 0.1667], ["Si", 0.0, 0.75, 0.1667], ["Si", 0.25, 0.5, 0.1667], ["Si", 0.5, 0.25, 0.1667], ["Si", 0.75, 0.0, 0.1667], ["Si", 0.5, 0.75, 0.1667], ["Si", 0.75, 0.5, 0.1667], ["Si", 0.125, 0.125, 0.125], ["Si", 0.375, 0.375, 0.125], ["Si", 0.125, 0.625, 0.125], ["Si", 0.375, 0.875, 0.125], ["Si", 0.625, 0.125, 0.125], ["Si", 0.875, 0.375, 0.125], ["Si", 0.625, 0.625, 0.125], ["Si", 0.875, 0.875, 0.125], ["Si", 0.0036, 0.9969, 0.0831], ["Si", 0.2511, 0.2479, 0.0818], ["Si", 0.9982, 0.5006, 0.0813], ["Si", 0.2521, 0.7474, 0.0853], ["Si", 0.5056, 0.9961, 0.0818], ["Si", 0.756, 0.2463, 0.0831], ["Si", 0.5011, 0.5001, 0.0833], ["Si", 0.7519, 0.7464, 0.0806], ["Si", 0.1313, 0.379, 0.04], ["Si", 0.3735, 0.1188, 0.0405], ["Si", 0.1198, 0.8575, 0.0446], ["Si", 0.3568, 0.6076, 0.0449], ["Si", 0.6222, 0.3709, 0.0437], ["Si", 0.8954, 0.1305, 0.0394], ["Si", 0.6299, 0.8685, 0.0369], ["Si", 0.8737, 0.6232, 0.0362], ["Si", 0.9888, 0.2838, 0.995], ["Si", 0.2611, 0.9637, 0.0066], ["Si", 0.0305, 0.7201, 0.9958], ["Si", 0.2395, 0.5094, 0.9943], ["Si", 0.5285, 0.2215, 0.0022], ["Si", 0.7482, 0.0244, 0.0018], ["Si", 0.4965, 0.8178, 0.9804], ["Si", 0.7534, 0.4742, 1.0], ["N", 0.9235, 0.0216, 0.6537], ["O", 0.1651, 0.7732, 0.7453], ["O", 0.724, 0.9686, 0.602], ["Ga", 0.2282, 0.371, 0.6335], ["O", 0.1655, 0.4912, 0.6648], ["Ga", 0.8309, 0.9156, 0.688], ["O", 0.5128, 0.5576, 0.794], ["O", 0.2904, 0.253, 0.4697], ["O", 0.3533, 0.8498, 0.9936], ["Ga", 0.1488, 0.6075, 0.9154], ["Ga", 0.7169, 0.8493, 0.5581], ["O", 0.6579, 0.9455, 0.6898], ["N", 0.3336, 0.4387, 0.9596], ["Ga", 0.4145, 0.2179, 0.628], ["O", 0.0057, 0.4899, 0.465], ["Ga", 0.2165, 0.7368, 0.6248], ["O", 0.3123, 0.6458, 0.9072], ["N", 0.3023, 0.6619, 0.5804], ["O", 0.1534, 0.6484, 0.43], ["Ga", 0.1074, 0.6207, 0.8243], ["O", 0.7877, 0.3212, 0.4611], ["O", 0.8709, 0.3813, 0.9875], ["O", 0.2197, 0.9141, 0.6181], ["Ga", 0.5505, 0.4454, 0.6366], ["O", 0.6199, 0.379, 0.7363], ["O", 0.8522, 0.3831, 0.6974], ["N", 0.8568, 0.3797, 0.7964], ["O", 0.978, 0.8057, 0.959], ["Ga", 0.3657, 0.4985, 0.5653], ["Ga", 0.8918, 0.6811, 0.6298], ["Ga", 0.0593, 0.9046, 0.7565], ["O", 0.676, 0.4676, 0.6017], ["O", 0.1118, 0.119, 0.4299], ["Ga", 0.1915, 0.6784, 0.5331], ["N", 0.2717, 0.9253, 0.8808], ["Ga", 0.366, 0.7726, 0.8746], ["Ga", 0.3772, 0.0658, 0.8654], ["N", 0.7938, 0.3025, 0.8941], ["N", 0.55, 0.0697, 0.8714], ["O", 0.9698, 0.6603, 0.7919], ["O", 0.7373, 0.8612, 0.8314], ["N", 0.0791, 0.979, 0.8097], ["Ga", 0.3392, 0.9957, 0.5881], ["N", 0.0003, 0.025, 0.5711], ["O", 0.9055, 0.8636, 0.7379], ["Ga", 0.345, 0.8845, 0.4901], ["Ga", 0.4595, 0.723, 0.6731], ["O", 0.0978, 0.4499, 0.894], ["N", 0.0549, 0.702, 0.8746], ["N", 0.5888, 0.6212, 0.4404], ["N", 0.2619, 0.7205, 0.8253], ["Ga", 0.2726, 0.8701, 0.7129], ["Ga", 0.8826, 0.9033, 0.9262], ["O", 0.7387, 0.9709, 0.5224], ["Ga", 0.2041, 0.091, 0.7835], ["Al", 0.7729, 0.2753, 0.8362], ["O", 0.8288, 0.7415, 0.6777], ["Ga", 0.6074, 0.6206, 0.4989], ["Ga", 0.2602, 0.3883, 0.7741], ["Ga", 0.4984, 0.5008, 0.7368], ["O", 0.3562, 0.0872, 0.8079], ["N", 0.0392, 0.7476, 0.5283], ["N", 0.3185, 0.5313, 0.7448], ["Ga", 0.3833, 0.3033, 0.9259], ["O", 0.7762, 0.5924, 0.5004], ["N", 0.1293, 0.6103, 0.9739], ["O", 0.9663, 0.9606, 0.4668], ["O", 0.0234, 0.5832, 0.7137], ["Ga", 0.3623, 0.6454, 0.7887], ["O", 0.0394, 0.2267, 0.8458], ["Ga", 0.8913, 0.64, 0.8967], ["Al", 0.7797, 0.4169, 0.7432], ["O", 0.842, 0.2349, 0.6137], ["Ga", 0.9008, 0.6875, 0.7324], ["Ga", 0.9986, 0.4495, 0.6772], ["N", 0.3889, 0.4415, 0.4364], ["O", 0.5224, 0.5611, 0.6826], ["O", 0.7632, 0.6068, 0.8528], ["Ga", 0.5945, 0.0628, 0.9269], ["Ga", 0.1742, 0.1403, 0.4804], ["Ga", 0.6402, 0.3555, 0.92], ["Ga", 0.1438, 0.8524, 0.8475], ["O", 0.4727, 0.5214, 0.5205], ["O", 0.9236, 0.5142, 0.6295], ["O", 0.2825, 0.1503, 0.5825], ["Ga", 0.8579, 0.4431, 0.4882], ["N", 0.9209, 0.4556, 0.5446], ["Ga", 0.8827, 0.2056, 0.6726], ["Ga", 0.9057, 0.6404, 0.5368], ["O", 0.8165, 0.1157, 0.832], ["N", 0.0103, 0.266, 0.9417], ["N", 0.5334, 0.2283, 0.9483], ["Ga", 0.3432, 0.5356, 0.4809], ["Ga", 0.1294, 0.2845, 0.8949], ["O", 0.4866, 0.1473, 0.7296], ["Ga", 0.033, 0.9209, 0.5174], ["Ga", 0.5105, 0.422, 0.8341], ["Al", 0.9721, 0.0726, 0.8432], ["O", 0.5253, 0.7372, 0.8685], ["O", 0.0443, 0.7628, 0.6277], ["O", 0.5037, 0.6761, 0.9659], ["O", 0.2837, 0.2384, 0.6665], ["Al", 0.6736, 0.9721, 0.4738], ["O", 0.6838, 0.4834, 0.9557], ["O", 0.7864, 0.7735, 0.9076], ["N", 0.1529, 0.2521, 0.762], ["N", 0.3926, 0.3951, 0.6097], ["O", 0.528, 0.9204, 0.9466], ["O", 0.6179, 0.2907, 0.8194], ["O", 0.1994, 0.9861, 0.5062], ["Al", 0.8535, 0.0719, 0.6012], ["O", 0.3146, 0.7041, 0.4947], ["O", 0.6862, 0.1071, 0.4448], ["N", 0.9901, 0.0232, 0.8977], ["O", 0.4668, 0.0559, 0.6227], ["O", 0.5909, 0.7413, 0.5396], ["O", 0.2219, 0.4922, 0.5256], ["N", 0.4968, 0.4267, 0.8922], ["Ga", 0.454, 0.7568, 0.5739], ["N", 0.2729, 0.1859, 0.8986], ["Ga", 0.6148, 0.2326, 0.7049], ["Ga", 0.9189, 0.4238, 0.9191], ["O", 0.599, 0.0398, 0.7839], ["Ga", 0.5906, 0.9433, 0.6366], ["N", 0.33, 0.8641, 0.432], ["O", 0.0853, 0.2308, 0.5195], ["O", 0.3997, 0.3314, 0.8001], ["Ga", 0.5515, 0.982, 0.7336], ["O", 0.042, 0.2662, 0.6768], ["Ga", 0.1659, 0.1832, 0.7049], ["Ga", 0.6681, 0.0078, 0.8344], ["N", 0.1826, 0.0173, 0.727], ["N", 0.7724, 0.0352, 0.9472], ["O", 0.4459, 0.8512, 0.7221], ["O", 0.1822, 0.0262, 0.9702], ["O", 0.8222, 0.7264, 0.5795], ["O", 0.6363, 0.1203, 0.0086], ["N", 0.2846, 0.7282, 0.6769], ["Ga", 0.0825, 0.3931, 0.5385], ["Ga", 0.1953, 0.6121, 0.7097], ["O", 0.3962, 0.8986, 0.5468], ["O", 0.7748, 0.5807, 0.7519], ["O", 0.1165, 0.3288, 0.5922], ["Al", 0.6826, 0.7506, 0.8642], ["Ga", 0.4955, 0.1835, 0.7895], ["Ga", 0.4396, 0.5567, 0.9317], ["Ga", 0.8805, 0.1598, 0.9217], ["Ga", 0.8308, 0.4068, 0.595], ["Ga", 0.0469, 0.9359, 0.6209], ["O", 0.5561, 0.2822, 0.6555], ["O", 0.7232, 0.8252, 0.457], ["O", 0.5036, 0.9658, 0.4679], ["O", 0.7633, 0.1601, 0.7089], ["Ga", 0.0262, 0.3291, 0.7985], ["N", 0.5191, 0.7932, 0.6256], ["Ga", 0.1159, 0.1626, 0.5712], ["Ga", 0.1705, 0.0301, 0.916], ["Ga", 0.8386, 0.561, 0.8059], ["O", 0.1378, 0.4591, 0.8084]]}, "definitions": "The barrier for holes is the channel's valence edge less the insulator's, and that for electrons is the insulator's conduction edge less the channel's. By our own rule, the glass's valence edge passes over one filled level for every 20 anions, which in oxides usually puts it 0.2 to 0.7 eV under the highest, and with nitrogen can put it further. Its conduction edge passes over up to as many empty levels that are spread over fewer than ten atoms.", "notes_on_the_results": {"why_null": "Most of this design's stacks have no gap, so charge can cross their interfaces and pin the line-up. The mean barriers are left null, as are those of each stack with no gap."}, "run_times": ["r²SCAN and HSE06 on the channel's crystal in our DFT code (8 atoms): 26 s on 16 vCPUs (Intel Xeon).", "melt, quench and vibrations of the glass with PET-MAD, 6 runs (129 atoms): 1,239 to 4,733 s each on 4 vCPUs (AMD EPYC, Intel Xeon).", "r²SCAN relaxation of the glass in our DFT code, 6 runs (129 atoms): 116 to 1,002 s each on 16 vCPUs (AMD EPYC, Intel Xeon).", "levels of the glass in our DFT code, once with HSE06 and twice with dielectric-dependent PBE0, 6 runs (129 atoms): 725 to 1,958 s each on 16 vCPUs (AMD EPYC, Intel Xeon).", "melt and quench of the insulator on the channel with PET-MAD, 10 runs (247 atoms): 1,056 to 2,145 s each on 16 vCPUs (AMD EPYC).", "r²SCAN relaxation of the stack in our DFT code, 10 runs (247 atoms): 146 to 595 s each on 16 vCPUs (AMD EPYC, Intel Xeon)."]}